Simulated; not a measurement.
{"molecule": "LaS", "what": "The cross section and rate for the ionisation of lanthanum monosulfide by electrons, with its polarisability, in the gas", "formula": "LaS", "about": "Each species is calculated as one molecule in vacuum, in its lowest form found. Molecules are chosen to fill series, and some have never been made.", "series": ["The ions of MS, in the gas"], "method": {"structure": "The lowest form found of the neutral, a doublet, from starts that the learned potential OrbMol-v2 proposed. It was relaxed in ωB97X-D3(BJ), in PySCF.", "cross_section": "The binary-encounter-Bethe (BEB) model of Kim and Rudd (Phys. Rev. A 50, 3954), a formula with no fitted constant, on the binding and kinetic energies of Hartree–Fock orbitals from PySCF 2.15.1. Those are in def2-TZVP. The level with the largest share (99%) of the orbital that ωB97X-D3(BJ)'s ion lacks is moved to ωB97M-V's vertical ionisation energy, as is any that lies above that, and the others keep Hartree–Fock's energies, which are often too deep. The rates depend strongly on those levels, so they're rougher than the peak. It's the total over all the ions that a collision gives, but leaves out excitation followed by autoionisation. Orbitals of like energies are listed together. Atoms beyond Ne have that basis uncontracted, and SBKJC core potentials, after Huo and Kim (Chem. Phys. Lett. 319, 576). Ionisation from those cores is left out.", "on_G₀W₀'s_levels": "The same sum, on ωB97X-D3(BJ)'s orbitals in that basis, with their binding energies from PySCF's G₀W₀ (density-fitted, by analytic continuation), and with no level moved. Each estimates a band of the photoelectron spectrum, without spin–orbit coupling, though beyond about 20 eV a real band often breaks up into satellites. Levels that DFT puts deeper than 40 eV only keep DFT's energies, and are marked so. A level's make-up is Löwdin's, in the free atoms' orbitals. Each spin has levels of its own, which only roughly stand for the ion's multiplets.", "dipole_and_polarisability": "ωB97M-V without its VV10 term, in PySCF, with all electrons in x2c-TZVPPall and diffuse functions. The polarisability is the electronic part alone, from the dipole in small static fields."}, "checks_against_measurements": ["On 1 measured peak cross section of a transition metal's compound, BEB on Hartree–Fock's levels is off by 0.30 Å² (2.0%), but that is too few to judge. BEB on G₀W₀'s levels is off by 9.7%.", "The rates, and the cross sections away from the peak, aren't checked.", "On 23 measured first photoelectron bands of transition metals' compounds (mostly closed shells), G₀W₀ is off by a mean of 0.25 eV (2.6%) and at most 0.7 eV, which passes the limit of 5% that was set beforehand. Their deeper levels aren't checked.", "On 16 measured polarisabilities (of hydrides, halides, three metallocenes and OsO4), ωB97M-V is off by a mean of 0.31 Å³ (3.6%), which passes the limit of 6% that was set beforehand, as do its trends. It had no case like this one, so this counts as unchecked."], "vertical_ionisation_energy_eV": {"ωB97M-V": 5.5, "PBE0-D3(BJ)": 5.65, "r²SCAN-D4": 5.56, "B2GP-PLYP-D3(BJ)": 5.62, "CCSD(T)": 5.6}, "Hartree–Fock_orbitals_[binding_eV,kinetic_eV,electrons]": [[5.6, 6.4, 1, "moved to the ionisation energy"], [8.7, 16.4, 4], [8.9, 21.6, 2], [21.1, 15.6, 2], [28.6, 24.3, 4], [29.5, 20.9, 2], [49.4, 17.0, 2]], "BEB_cross_section_Å²": {"8 eV": 1.54, "10 eV": 3.37, "12 eV": 5.44, "15 eV": 7.75, "20 eV": 10.0, "30 eV": 12.0, "50 eV": 12.6, "70 eV": 12.0, "100 eV": 10.7, "200 eV": 7.61, "500 eV": 4.13, "1000 eV": 2.43}, "its_peak": {"eV": 44, "Å²": 12.6}, "BEB_rate_coefficient_for_Maxwellian_electrons_m³_per_s": {"kT = 2 eV": {"value": 4.1e-15, "with_the_methods'_highest_and_lowest_ionisation_energies": [3.8e-15, 4.1e-15]}, "kT = 3 eV": {"value": 1.6e-14, "with_the_methods'_highest_and_lowest_ionisation_energies": [1.5e-14, 1.6e-14]}, "kT = 5 eV": {"value": 5.3e-14, "with_the_methods'_highest_and_lowest_ionisation_energies": [5.1e-14, 5.3e-14]}, "kT = 10 eV": {"value": 1.6e-13, "with_the_methods'_highest_and_lowest_ionisation_energies": [1.5e-13, 1.6e-13]}}, "on_G₀W₀'s_levels": {"G₀W₀_levels_[binding_eV,kinetic_eV,electrons,make-up]": [[5.8, 7.6, 1, "83% La 6s"], [8.3, 16.8, 4, "76% S 3p, 21% La 5d"], [8.4, 21.8, 2, "74% S 3p"], [17.7, 15.0, 2, "78% S 3s"], [26.0, 21.7, 2, "88% La 5p"], [26.2, 24.3, 4, "100% La 5p"], [44.5, 17.2, 2, "98% La 5s", "DFT's"]], "BEB_cross_section_Å²": {"8 eV": 1.12, "10 eV": 3.31, "12 eV": 5.46, "15 eV": 7.85, "20 eV": 10.3, "30 eV": 12.6, "50 eV": 13.4, "70 eV": 12.7, "100 eV": 11.4, "200 eV": 8.09, "500 eV": 4.39, "1000 eV": 2.57}, "its_peak": {"eV": 46, "Å²": 13.4}, "BEB_rate_coefficient_for_Maxwellian_electrons_m³_per_s": {"kT = 2 eV": 3.6e-15, "kT = 3 eV": 1.5e-14, "kT = 5 eV": 5.3e-14, "kT = 10 eV": 1.6e-13}, "agreement": "Its first level, at 5.81 eV, is 6% above ωB97M-V's vertical ionisation energy. Its peak is 6% above that on Hartree–Fock's levels, and its rate at kT = 3 eV is 5% below theirs."}, "in_ωB97M-V": {"dipole_moment_D": 6.09, "mean_polarisability_Å³": 35.7}, "atoms_in_ωB97X-D3(BJ)_Å": "La 0.000 0.000 0.000; S -1.933 0.448 1.301", "run_times": ["ωB97X-D3(BJ) relaxations of a neutral species, with its vibrations, and its single points in four functionals and with spin–orbit coupling, and its ions at that structure, its Hartree–Fock orbitals and its dipole in small fields, in PySCF (2 atoms): 243 s on 4 vCPUs (AMD EPYC).", "ωB97X-D3(BJ) single points of a neutral and its cation, with the neutral's Hartree–Fock orbitals and G0W0 levels, in PySCF (2 atoms): 19 s on 4 vCPUs (AMD EPYC)."]}